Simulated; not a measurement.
{"formula": "AgBiIn4Se8", "space_group": "R3m", "property": "electric field gradients and quadrupole couplings", "method": {"name": "r²SCAN+rVV10", "program": "dft", "known_error": "In our tests on 74 crystals, 83 quadrupole couplings of various elements lay typically 10% from the measured ones, and within 25% four times in five, though small ones can be far off."}, "notes": ["The gradients are for atoms at rest. Vzz is the tensor's principal value of largest size. A coupling is the size of eQVzz/h, for the isotope's tabulated quadrupole moment Q (Stone, IAEA, INDC(NDS)-0833, 2021, and for Bi arXiv:2503.19488). A site's number counts its element's sites in the structure's order. The gradients are calculated with harder PAW data than usual, which can change the gradients at elements other than Bi by about a tenth.", "Spin–orbit coupling is left out, which can move the gradients at and beside Bi and In. In our tests it moved some heavy elements' by next to nothing, and Bi's in Bi₂Se₃ by over half.", "The remaining notes are on the crystal's structure and ground state.", "r²SCAN+rVV10 puts Cu's and Ag's filled d levels too high, so such a compound's gap is typically 0.6 to 1.1 eV too narrow, and can close."], "structure": {"cell": {"a": 8.112, "c": 19.965}, "sites": [["Ag", "3a", 0, 0, 0], ["Bi", "3a", 0, 0, 0.3657], ["In", "3a", 0, 0, 0.7483], ["In", "9b", 0.1589, 0.8411, 0.2068], ["Se", "3a", 0, 0, 0.1295], ["Se", "3a", 0, 0, 0.6136], ["Se", "9b", 0.1601, 0.8399, 0.4633], ["Se", "9b", 0.1713, 0.8287, 0.9486]], "relaxed_in": "r²SCAN+rVV10", "starting_structure": "a calculated one from the Alexandria database"}, "values": {"sites": {"Ag": {"Vzz_1e21_V_per_m2": -2.66, "asymmetry": 0.0}, "Bi": {"Vzz_1e21_V_per_m2": -5.97, "asymmetry": 0.0, "Vzz_axis": "along c", "isotope": "209Bi", "quadrupole_coupling_size_MHz": 61.0, "highest_NQR_line_MHz": 10.2}, "In1": {"Vzz_1e21_V_per_m2": 0.04}, "In2": {"Vzz_1e21_V_per_m2": -1.34, "asymmetry": 0.25, "isotope": "115In", "quadrupole_coupling_size_MHz": 25.1, "highest_NQR_line_MHz": 4.16}, "Se1": {"Vzz_1e21_V_per_m2": -0.87, "asymmetry": 0.0}, "Se2": {"Vzz_1e21_V_per_m2": 18.8, "asymmetry": 0.0}, "Se3": {"Vzz_1e21_V_per_m2": 18.7, "asymmetry": 0.5}, "Se4": {"Vzz_1e21_V_per_m2": -2.15, "asymmetry": 0.13}}}, "ground_state": {"method": "r²SCAN+rVV10", "program": "dft", "energy_above_hull_meV_per_atom": 22, "magnetic_order": "none"}, "notes_on_the_results": {"notes": ["By Löwdin's projections, Bi's p orbital along the axis of Vzz holds 0.77 electrons, and the two across it 0.76 each on average. These counts move charge from anions to cations, so they compare only between sites with like neighbours, and to about 0.03 electron. In our tests an imbalance of under 0.2 electron followed the gradient poorly.", "At Ag, In1, In2, Se1, Se2, Se3 and Se4, a coarser mesh of k-points may change the gradient by up to a quarter, or by 0.04 × 10²¹ V/m² where it is small.", "At In1 the asymmetry comes out as 0.00, and 115In's coupling and highest NQR line as 0.68 and 0.113 MHz. Only Vzz is given as a value, and it shows only that the gradient is near zero, since in a metal so small a one may be mostly the k-mesh's noise."]}, "run_times": {"this_property": ["r²SCAN+rVV10 single point with electric field gradients, 2 runs (14 atoms, 800 eV cutoff): 61 s (6×6×6 k-mesh) and 94 s (8×8×8 k-mesh) on 16 vCPUs (AMD EPYC).", "r²SCAN+rVV10 single point (14 atoms, 6×6×6 k-mesh): 33 s on 16 vCPUs (AMD EPYC).", "Together these used 50 vCPU-minutes."]}}